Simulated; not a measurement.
{"material": "amorphous Si₅₇C₄₃ at 2.589 g/cm³", "nominal_atomic_percent": {"C": 43.0, "Si": 57.0}, "how_its_cells_were_made": "Learned potentials (NEPs) cooled 6 melts of about 100 atoms (starting temperature 3400 to 3700 K) at 29 to 520 K/ps, at the stated density. Of several coolings of each, the amorphous one of lowest energy was annealed by the learned potential PET-MAD. The amorphous ones were 6 from the NEP fitted to PBEsol. VASP, in r²SCAN+rVV10 without spin, then relaxed each glass's atoms at 0 K. Springs hindered gas molecules from forming while it was hot. The density is an input. So fast a quench leaves far more dangling bonds than a real film has, and the composition may really crystallise or unmix.", "cells": 6, "density": {"method": "It's an input.", "g_per_cm3": 2.59}, "pressure": {"method": "The static pressure at that density, in r²SCAN+rVV10 by our DFT code.", "known_error": "It was within 1.5 GPa of VASP's in 19 films. It depends on the quench, and isn't a prediction of a deposited film's stress.", "gpa": -8.7}, "thermal_conductivity": {"method": "Calculated by the harmonic theory of Allen and Feldman, in r²SCAN+rVV10 without spin, by our plane-wave PAW DFT code. That relaxed each cell's atoms again at its volume, to 0.003 eV/Å, and found its force constants by perturbation theory, at 500 eV and the k-point (¼, ¼, ¼). They were interpolated to 4×4×4 wavevectors, with the long-ranged forces of the Born charges. Those forces are left out in cells 4 and 5, where the filled and empty levels at that k-point, which may be a defect's, lie within 0.5 eV, and the levels there are smeared by 0.05 eV. A mode's diffusivity sums its couplings to the others by the heat flux, and we gave that sum's delta function a Gaussian's standard deviation of 1.5 to 1.6 meV, which is four spacings of the lower half of the modes. The modes have Bose–Einstein statistics, and the structure is frozen at every temperature. Anharmonicity, the long free paths of sound waves, any electrons' heat and a film's interfaces are left out.", "known_error": "It failed its check, and can read far too low. For 17 films of silicon nitride, silicon and carbon at room temperature, it gave a median 0.7 of the measured value, and 0.4 to 1.0 for eight in ten. It told them apart no better than one constant does. Hydrogenated silicon came out at a third of the measured value, and a bulk diamond-like carbon at under a tenth. Three carbon films read 0.8 to 1.5 at room temperature, and 0.4 to 0.9 at 100 K.", "numerical_tests": "In tests on ten networks' cells, more k-points moved the value at 300 K by 1% or less, and the Born charges' forces by up to 3%. Twice the atoms raised silicon's by 11%. VASP's force constants, with our own sum, agreed within about 1% in one cell.", "cautions": ["Some of these results are doubtful; see the notes after them."], "at_300_k_w_per_m_k": 1.08, "its_standard_error_over_the_cells": 0.02, "by_cell_at_300_k_w_per_m_k": {"1": 1.09, "2": 1.17, "3": 1.07, "4": 1.06, "5": 1.01, "6": 1.08}, "thermal_diffusivity_at_300_k_mm2_per_s": 0.552, "by_temperature_w_per_m_k": {"100 K": 0.465, "150 K": 0.716, "200 K": 0.887, "250 K": 1.0, "300 K": 1.08, "400 K": 1.18, "500 K": 1.23, "600 K": 1.26}, "notes_on_the_results": {"cautions": ["In cell 2, halving or doubling the Gaussian changes the value at 300 K by 12%.", "In every cell, halving or doubling the Gaussian changes the value at 100 K by 17 to 25%."]}}, "minimum_thermal_conductivity": {"method": "Cahill and Pohl's formula, for comparison, with the speeds of sound from Voigt's averages of VASP's r²SCAN+rVV10 elastic constants. For those a learned potential proposed how the ions follow a strain.", "known_error": "For 17 films, the value at 300 K was a median 0.75 of the measured one, and 0.55 to 1.5 for eight in ten. It told them apart no better than one constant does.", "longitudinal_and_transverse_speeds_km_per_s": [9.33, 5.97], "at_300_k_w_per_m_k": 1.5, "at_high_temperature_w_per_m_k": 2.1}, "thermodynamics": {"method": "Our harmonic sums over the same r²SCAN+rVV10 modes of our DFT code, at constant volume.", "known_error": "They weren't checked against measurements. They leave out anharmonicity, expansion, the glass transition and the configurational entropy.", "heat_capacity_j_per_g_k": {"100 K": 0.188, "150 K": 0.365, "200 K": 0.523, "250 K": 0.654, "300 K": 0.756, "400 K": 0.896, "500 K": 0.981, "600 K": 1.03}, "vibrational_entropy_at_300_k_j_per_k_and_mole_of_atoms": 12.2, "zero_point_energy_mev_per_atom": 91.4}, "vibrations": {"method": "Our sums over the same harmonic r²SCAN+rVV10 modes and Allen–Feldman diffusivities of our DFT code, with the cells pooled. A participation ratio is 1 where all atoms share a mode's energy equally.", "known_error": "They weren't checked against measurements. In four cells of various glasses, VASP's wavenumbers agreed within about 5 cm⁻¹ (root mean square). So small a cell describes the lowest band poorly, and overstates a localised mode's participation ratio.", "columns": ["per cent of the modes", "their mean diffusivity in mm²/s", "per cent of the conductivity at 300 K", "their mean participation ratio at Γ", "per cent of the infrared intensity at Γ, by the Born charges of cells 1, 2, 3 and 6"], "by_wavenumber_per_cm": {"0 to 100": [0.8, 4.104, 9.4, 0.06, 0.2], "100 to 200": [7.6, 1.127, 23.2, 0.3, 1.4], "200 to 300": [16.3, 0.674, 27.4, 0.42, 1.6], "300 to 400": [16.8, 0.594, 22.5, 0.42, 2.2], "400 to 500": [12.8, 0.4, 10.0, 0.4, 4.0], "500 to 600": [11.2, 0.171, 3.2, 0.26, 9.9], "600 to 700": [11.8, 0.116, 1.8, 0.18, 26.5], "700 to 800": [12.0, 0.131, 1.7, 0.17, 35.5], "800 to 900": [7.8, 0.107, 0.7, 0.11, 14.7], "900 to 1000": [2.4, 0.034, 0.1, 0.05, 2.5], "1000 to 1100": [0.4, 0.004, 0.0, 0.02, 1.2], "1100 to 1200": [0.1, 0.013, 0.0, 0.01, 0.4]}}, "dielectric_response": {"method": "Perturbation theory in r²SCAN+rVV10 by our DFT code, on a shifted 2×2×2 mesh, with the ions' part from the harmonic modes at Γ. One soft mode can dominate that part in a cell, so these are medians over cells 1, 2, 3 and 6.", "known_error": "These weren't checked against measurements, and defect levels in a quenched cell's gap can inflate them. In 16 cells the electronic constant was a median 7% above that of a method in VASP, and the static one 11%. In cell 3, the program warned that the k-points may be too few for this response.", "electronic_dielectric_constant": 10.6, "static_dielectric_constant": 15.3, "mean_born_charges_e": {"C": -2.93, "Si": 2.21}}, "run_times": ["r²SCAN+rVV10 relaxation, perturbation theory with a field and Allen–Feldman sums in our DFT code, 4 runs (100 atoms): 587 to 667 s each on 16 vCPUs (AMD EPYC).", "r²SCAN+rVV10 relaxation, perturbation theory and Allen–Feldman sums in our DFT code, 2 runs (100 atoms): 470 to 835 s each on 16 vCPUs (AMD EPYC, Intel Xeon)."]}